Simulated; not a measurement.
{"series": "Wet etching of Si(OH)₃–CH₃, with 2 further water molecules", "what_changes": "the etchant", "about": "These values are gathered from the members' own records, and the series may have further members that aren't given here. A pair of members is compared in the methods that have both. The methods disagree on it if two put it in opposite orders, each by more than any stated margin, and it's otherwise too close to tell if one is within that margin. Signs are counted likewise. A percentage is null where the mean size is within the margin. Agreement between methods doesn't show that they're right.", "quantities": [{"quantity": "the free-energy barrier at 25 °C, in kJ/mol, as the largest rise from the separate reactants, their complex or an intermediate", "methods_and_checks": ["Each cluster is a free molecule, whose name gives the bond that breaks after a dash, or as atoms 1 and 2 of its SMILES, and one step's rate isn't a film's etch rate. The functionals' values are def2-TZVPD single points by PySCF 2.15.1, in SMD water unless another continuum is named, on B3LYP-D4's structures, which a learned potential proposed, and with B3LYP-D4's vibrations. Any CCSD(T) is Psi4 1.11's DLPNO, with MP2's correction to the basis limit and ωB97M-V's solvation. The separate reactants are the cluster alone, and the etchant with its waters, each at 1 mol/L but for water, which is pure. Every method's barrier is along the path whose top is the lowest found by ωB97M-V, though it may start from a minimum beside that path, and every method's highest free energy is on that same path, which needn't be the lowest by the other methods. These calculations missed their check against measurements. ωB97M-V's barriers are 13 kJ/mol (17%) off on average for molecules in water, and order 49 of 53 clearly different pairs rightly, but its differences are about as far off as the measured ones are large. Against films' etch rates it's 27 kJ/mol (30%) off for Si, Ge and their compounds, and 44 (54%) too low for metals' oxides. It orders only 24 of 35 clear pairs of films rightly, and wrongly makes nitride faster than silica in dilute HF, and Ge slower than Si in H₂O₂.", {"for": ["OH⁻", "H₃O⁺ (hydrolysis)"], "about": "Water's own path also runs in such a bath, so a barrier above water's doesn't mean that this etchant slows the step."}, {"for": ["H₃O⁺ (hydrolysis)"], "about": "H₃O⁺ has to stay beside the bond, and one of its own few waters attacks, so its barrier is probably higher than in a bath. "}], "members": [{"member": "water", "note": "Direct.", "ωB97M-V": 216.3, "PBE0-D3(BJ)": 207.1, "r²SCAN-D4": 192.0, "LC-ωPBE-D3(BJ)": 216.2, "CCSD(T)": 229.5, "ωB97M-V in C-PCM": 222.8}, {"member": "OH⁻", "note": "Associative. Its record lists a doubt.", "ωB97M-V": 122.5, "PBE0-D3(BJ)": 126.9, "r²SCAN-D4": 126.9, "LC-ωPBE-D3(BJ)": 133.8, "CCSD(T)": 123.3, "ωB97M-V in C-PCM": 116.4}, {"member": "H₃O⁺ (hydrolysis)", "note": "Dissociative.", "ωB97M-V": 164.0, "PBE0-D3(BJ)": 156.8, "r²SCAN-D4": 149.5, "LC-ωPBE-D3(BJ)": 165.7, "CCSD(T)": 170.8, "ωB97M-V in C-PCM": 158.8}, {"member": "HF", "note": "Associative.", "ωB97M-V": 167.6, "PBE0-D3(BJ)": 165.8, "r²SCAN-D4": 149.8, "LC-ωPBE-D3(BJ)": 173.7, "CCSD(T)": 179.2, "ωB97M-V in C-PCM": 172.3}, {"member": "F⁻", "note": "Associative.", "ωB97M-V": 144.7, "PBE0-D3(BJ)": 145.9, "r²SCAN-D4": 139.4, "LC-ωPBE-D3(BJ)": 159.2, "CCSD(T)": 144.0, "ωB97M-V in C-PCM": 144.6}, {"member": "HF₂⁻", "note": "Associative. Its record lists a doubt.", "ωB97M-V": 159.0, "PBE0-D3(BJ)": 162.9, "r²SCAN-D4": 144.6, "LC-ωPBE-D3(BJ)": 170.7, "CCSD(T)": 165.9, "ωB97M-V in C-PCM": 163.0}], "agreement": {"margin": 4.0, "all methods": {"on_each_member's_sign": {"agree": 6, "disagree": 0}, "on_each_pair's_order": {"agree": 12, "disagree": 1, "too_close_to_tell": 2}}, "PBE0-D3(BJ) against ωB97M-V": {"on_each_member's_sign": {"agree": 6, "disagree": 0}, "on_each_pair's_order": {"agree": 12, "disagree": 1, "too_close_to_tell": 2}, "mean_difference": -1.45, "mean_absolute_difference_as_percent_of_the_mean_size": 2.8, "mean_absolute_difference_in_changes_between_members_as_percent_of_their_mean_size": 19.2}, "r²SCAN-D4 against ωB97M-V": {"on_each_member's_sign": {"agree": 6, "disagree": 0}, "on_each_pair's_order": {"agree": 14, "disagree": 0, "too_close_to_tell": 1}, "mean_difference": -12.0, "mean_absolute_difference_as_percent_of_the_mean_size": 8.3, "mean_absolute_difference_in_changes_between_members_as_percent_of_their_mean_size": 33.4}, "LC-ωPBE-D3(BJ) against ωB97M-V": {"on_each_member's_sign": {"agree": 6, "disagree": 0}, "on_each_pair's_order": {"agree": 12, "disagree": 1, "too_close_to_tell": 2}, "mean_difference": 7.53, "mean_absolute_difference_as_percent_of_the_mean_size": 4.7, "mean_absolute_difference_in_changes_between_members_as_percent_of_their_mean_size": 19.9}, "CCSD(T) against ωB97M-V": {"on_each_member's_sign": {"agree": 6, "disagree": 0}, "on_each_pair's_order": {"agree": 14, "disagree": 0, "too_close_to_tell": 1}, "mean_difference": 6.43, "mean_absolute_difference_as_percent_of_the_mean_size": 4.1, "mean_absolute_difference_in_changes_between_members_as_percent_of_their_mean_size": 18.8}, "ωB97M-V in C-PCM against ωB97M-V": {"on_each_member's_sign": {"agree": 6, "disagree": 0}, "on_each_pair's_order": {"agree": 13, "disagree": 1, "too_close_to_tell": 1}, "mean_difference": 0.633, "mean_absolute_difference_as_percent_of_the_mean_size": 2.7, "mean_absolute_difference_in_changes_between_members_as_percent_of_their_mean_size": 17.8}}}, {"quantity": "the path's highest free energy above the separate reactants at 25 °C, in kJ/mol", "methods_and_checks": ["Each cluster is a free molecule, whose name gives the bond that breaks after a dash, or as atoms 1 and 2 of its SMILES, and one step's rate isn't a film's etch rate. The functionals' values are def2-TZVPD single points by PySCF 2.15.1, in SMD water unless another continuum is named, on B3LYP-D4's structures, which a learned potential proposed, and with B3LYP-D4's vibrations. Any CCSD(T) is Psi4 1.11's DLPNO, with MP2's correction to the basis limit and ωB97M-V's solvation. The separate reactants are the cluster alone, and the etchant with its waters, each at 1 mol/L but for water, which is pure. Every method's barrier is along the path whose top is the lowest found by ωB97M-V, though it may start from a minimum beside that path, and every method's highest free energy is on that same path, which needn't be the lowest by the other methods. These calculations missed their check against measurements. ωB97M-V's barriers are 13 kJ/mol (17%) off on average for molecules in water, and order 49 of 53 clearly different pairs rightly, but its differences are about as far off as the measured ones are large. Against films' etch rates it's 27 kJ/mol (30%) off for Si, Ge and their compounds, and 44 (54%) too low for metals' oxides. It orders only 24 of 35 clear pairs of films rightly, and wrongly makes nitride faster than silica in dilute HF, and Ge slower than Si in H₂O₂.", {"for": ["OH⁻", "H₃O⁺ (hydrolysis)"], "about": "Water's own path also runs in such a bath, so a barrier above water's doesn't mean that this etchant slows the step."}, {"for": ["H₃O⁺ (hydrolysis)"], "about": "H₃O⁺ has to stay beside the bond, and one of its own few waters attacks, so its barrier is probably higher than in a bath. "}], "members": [{"member": "water", "ωB97M-V": 216.3, "PBE0-D3(BJ)": 207.1, "r²SCAN-D4": 192.0, "LC-ωPBE-D3(BJ)": 216.2, "CCSD(T)": 229.5, "ωB97M-V in C-PCM": 222.8}, {"member": "OH⁻", "ωB97M-V": 113.4, "PBE0-D3(BJ)": 117.3, "r²SCAN-D4": 113.0, "LC-ωPBE-D3(BJ)": 130.2, "CCSD(T)": 113.8, "ωB97M-V in C-PCM": 100.1}, {"member": "H₃O⁺ (hydrolysis)", "ωB97M-V": 164.0, "PBE0-D3(BJ)": 156.8, "r²SCAN-D4": 149.5, "LC-ωPBE-D3(BJ)": 165.7, "CCSD(T)": 170.8, "ωB97M-V in C-PCM": 158.8}, {"member": "HF", "ωB97M-V": 167.6, "PBE0-D3(BJ)": 165.8, "r²SCAN-D4": 149.8, "LC-ωPBE-D3(BJ)": 173.7, "CCSD(T)": 179.2, "ωB97M-V in C-PCM": 172.3}, {"member": "F⁻", "ωB97M-V": 144.7, "PBE0-D3(BJ)": 143.2, "r²SCAN-D4": 131.3, "LC-ωPBE-D3(BJ)": 159.2, "CCSD(T)": 144.0, "ωB97M-V in C-PCM": 139.9}, {"member": "HF₂⁻", "ωB97M-V": 159.0, "PBE0-D3(BJ)": 162.9, "r²SCAN-D4": 144.6, "LC-ωPBE-D3(BJ)": 170.7, "CCSD(T)": 165.9, "ωB97M-V in C-PCM": 163.0}], "agreement": {"margin": 4.0, "all methods": {"on_each_member's_sign": {"agree": 6, "disagree": 0}, "on_each_pair's_order": {"agree": 12, "disagree": 1, "too_close_to_tell": 2}}, "PBE0-D3(BJ) against ωB97M-V": {"on_each_member's_sign": {"agree": 6, "disagree": 0}, "on_each_pair's_order": {"agree": 12, "disagree": 1, "too_close_to_tell": 2}, "mean_difference": -1.98, "mean_absolute_difference_as_percent_of_the_mean_size": 2.8, "mean_absolute_difference_in_changes_between_members_as_percent_of_their_mean_size": 16.8}, "r²SCAN-D4 against ωB97M-V": {"on_each_member's_sign": {"agree": 6, "disagree": 0}, "on_each_pair's_order": {"agree": 14, "disagree": 0, "too_close_to_tell": 1}, "mean_difference": -14.1, "mean_absolute_difference_as_percent_of_the_mean_size": 8.8, "mean_absolute_difference_in_changes_between_members_as_percent_of_their_mean_size": 22.6}, "LC-ωPBE-D3(BJ) against ωB97M-V": {"on_each_member's_sign": {"agree": 6, "disagree": 0}, "on_each_pair's_order": {"agree": 12, "disagree": 1, "too_close_to_tell": 2}, "mean_difference": 8.45, "mean_absolute_difference_as_percent_of_the_mean_size": 5.3, "mean_absolute_difference_in_changes_between_members_as_percent_of_their_mean_size": 21.8}, "CCSD(T) against ωB97M-V": {"on_each_member's_sign": {"agree": 6, "disagree": 0}, "on_each_pair's_order": {"agree": 14, "disagree": 0, "too_close_to_tell": 1}, "mean_difference": 6.37, "mean_absolute_difference_as_percent_of_the_mean_size": 4.1, "mean_absolute_difference_in_changes_between_members_as_percent_of_their_mean_size": 17.5}, "ωB97M-V in C-PCM against ωB97M-V": {"on_each_member's_sign": {"agree": 6, "disagree": 0}, "on_each_pair's_order": {"agree": 13, "disagree": 1, "too_close_to_tell": 1}, "mean_difference": -1.35, "mean_absolute_difference_as_percent_of_the_mean_size": 4.0, "mean_absolute_difference_in_changes_between_members_as_percent_of_their_mean_size": 23.4}}}, {"quantity": "the free energy of the whole reaction with the neutral reagent, between separate molecules with no explicit water at 25 °C, in kJ/mol", "methods_and_checks": ["Each cluster is a free molecule, whose name gives the bond that breaks after a dash, or as atoms 1 and 2 of its SMILES, and one step's rate isn't a film's etch rate. The functionals' values are def2-TZVPD single points by PySCF 2.15.1, in SMD water unless another continuum is named, on B3LYP-D4's structures, which a learned potential proposed, and with B3LYP-D4's vibrations. Any CCSD(T) is Psi4 1.11's DLPNO, with MP2's correction to the basis limit and ωB97M-V's solvation. The separate reactants are the cluster alone, and the etchant with its waters, each at 1 mol/L but for water, which is pure.", "Against eight measured equilibria, ωB97M-V's net reactions are 28 kJ/mol (109%) too favourable for the four in which HF replaces a borate's OH, and 6 (47%) off on average for the rest.", {"for": ["HF"], "about": "Against the NBS tables (Wagman et al., J. Phys. Chem. Ref. Data 11, Suppl. 2, 1982), ωB97M-V in SMD hydrates a lone HF 14 kJ/mol (43%) too weakly, and a water 4 kJ/mol (16%) too strongly, which by itself makes the side with HF too high."}], "members": [{"member": "water", "ωB97M-V": -99.2, "PBE0-D3(BJ)": -93.7, "r²SCAN-D4": -103.7, "LC-ωPBE-D3(BJ)": -94.5, "CCSD(T)": -100.1, "ωB97M-V in C-PCM": -107.6}, {"member": "HF", "ωB97M-V": -133.4, "PBE0-D3(BJ)": -126.5, "r²SCAN-D4": -139.9, "LC-ωPBE-D3(BJ)": -127.5, "CCSD(T)": -135.2, "ωB97M-V in C-PCM": -139.3}], "agreement": {"margin": 4.0, "all methods": {"on_each_member's_sign": {"agree": 2, "disagree": 0}, "on_each_pair's_order": {"agree": 1, "disagree": 0}}, "PBE0-D3(BJ) against ωB97M-V": {"on_each_member's_sign": {"agree": 2, "disagree": 0}, "on_each_pair's_order": {"agree": 1, "disagree": 0}, "mean_difference": 6.2, "mean_absolute_difference_as_percent_of_the_mean_size": 5.3, "mean_absolute_difference_in_changes_between_members_as_percent_of_their_mean_size": 4.1}, "r²SCAN-D4 against ωB97M-V": {"on_each_member's_sign": {"agree": 2, "disagree": 0}, "on_each_pair's_order": {"agree": 1, "disagree": 0}, "mean_difference": -5.5, "mean_absolute_difference_as_percent_of_the_mean_size": 4.7, "mean_absolute_difference_in_changes_between_members_as_percent_of_their_mean_size": 5.8}, "LC-ωPBE-D3(BJ) against ωB97M-V": {"on_each_member's_sign": {"agree": 2, "disagree": 0}, "on_each_pair's_order": {"agree": 1, "disagree": 0}, "mean_difference": 5.3, "mean_absolute_difference_as_percent_of_the_mean_size": 4.6, "mean_absolute_difference_in_changes_between_members_as_percent_of_their_mean_size": 3.5}, "CCSD(T) against ωB97M-V": {"on_each_member's_sign": {"agree": 2, "disagree": 0}, "on_each_pair's_order": {"agree": 1, "disagree": 0}, "mean_difference": -1.35, "mean_absolute_difference_as_percent_of_the_mean_size": 1.2, "mean_absolute_difference_in_changes_between_members_as_percent_of_their_mean_size": 2.6}, "ωB97M-V in C-PCM against ωB97M-V": {"on_each_member's_sign": {"agree": 2, "disagree": 0}, "on_each_pair's_order": {"agree": 1, "disagree": 0}, "mean_difference": -7.15, "mean_absolute_difference_as_percent_of_the_mean_size": 6.1, "mean_absolute_difference_in_changes_between_members_as_percent_of_their_mean_size": 7.3}}}]}